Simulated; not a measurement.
{"formula": "AgFeOSe", "space_group": "P4/nmm", "property": "phonon spectrum", "method": {"name": "harmonic phonons by finite displacements in r²SCAN", "program": "Our DFT code for the forces and phonopy 4.13 for the interpolation, with our own scripts for the force constants and sums", "known_error": "In our tests of r²SCAN, 11 of 136 crystals with a measured structure had an imaginary mode, and in 7 crystals whose lowest mode was at 20i to 73i cm⁻¹, VASP's lay within 9 cm⁻¹ of it."}, "notes": ["The force constants are from frozen waves at 6 distinct wavevectors, on a superlattice that is at least 7 Å across. The softest waves were calculated again with more k-points.", "Its magnetic state has less symmetry than its space group, as has any distortion that comes with it, which can split modes, and where it makes two kinds of one named point, the softer is listed.", "The electrons are smeared by 0.15 eV, which weakens any anomaly that comes from the Fermi surface.", "The zone's boundary is listed only where a wave doubles the cell.", "The k-points can move a metal's low modes far: in our tests a denser mesh raised one by half in one metal, and made a large imaginary one real in another.", "A negative frequency is an imaginary one.", "The remaining notes are on the crystal's structure and ground state.", "r²SCAN can choose the wrong magnetic order, or give one to a crystal that really has none."], "caution": "Some of these results are doubtful; see the notes after them.", "values": {"has_imaginary_modes": true, "most_imaginary_frequency_cm-1": -9, "most_imaginary_at": "Z", "highest_frequency_cm-1": 576, "optical_frequencies_at_gamma_cm-1": [18, 21, 47, 53, 54, 63, 140, 148, 148, 152, 153, 190, 217, 235, 247, 286, 334, 366, 412, 526, 548], "frequencies_at_zone_boundary_cm-1": {"Z": [-9, -4, 27, 28, 46, 47, 51, 52, 66, 126, 147, 148, 153, 154, 190, 217, 244, 247, 281, 334, 377, 411, 527, 549], "M": [37, 38, 44, 45, 45, 46, 117, 120, 156, 157, 170, 170, 172, 172, 257, 258, 258, 270, 271, 317, 327, 333, 560, 576], "A": [37, 38, 43, 44, 47, 48, 117, 118, 158, 159, 167, 168, 172, 173, 257, 258, 258, 270, 271, 317, 327, 333, 560, 576], "R": [40, 40, 64, 64, 80, 80, 98, 98, 120, 120, 148, 148, 163, 163, 220, 220, 286, 286, 305, 305, 443, 443, 481, 481], "X": [41, 41, 65, 65, 82, 82, 98, 98, 121, 121, 146, 146, 163, 163, 219, 219, 286, 286, 305, 305, 443, 443, 481, 481]}, "dispersion_cm-1": {"(ζ, 0, 0)": {"ζ = 0": [0, 0, 0, 18, 21, 47, 53, 54, 63, 140, 148, 148, 152, 153, 190, 217, 235, 247, 285, 335, 366, 412, 526, 548], "ζ = 1/12*": [-7, 17, 23, 32, 34, 47, 62, 64, 67, 142, 146, 149, 150, 153, 191, 217, 239, 248, 285, 339, 363, 414, 524, 546], "ζ = 1/8*": [5, 24, 26, 43, 45, 47, 65, 71, 80, 143, 145, 147, 149, 153, 192, 217, 245, 249, 285, 345, 360, 418, 520, 543], "ζ = 1/4*": [27, 39, 41, 44, 56, 77, 84, 102, 110, 130, 132, 149, 153, 171, 190, 218, 255, 268, 286, 345, 373, 434, 503, 529], "ζ = 3/8*": [39, 42, 53, 57, 66, 90, 107, 108, 112, 115, 141, 148, 150, 180, 205, 220, 268, 287, 292, 325, 408, 456, 476, 507], "ζ = 1/2": [41, 41, 65, 65, 82, 82, 98, 98, 121, 121, 146, 146, 163, 163, 219, 219, 286, 286, 305, 305, 443, 443, 481, 481]}, "(ζ, ζ, 0)": {"ζ = 0": [0, 0, 0, 18, 21, 47, 53, 54, 63, 140, 148, 148, 152, 153, 190, 217, 235, 247, 285, 335, 366, 412, 526, 548], "ζ = 1/8*": [-35, 19, 22, 45, 48, 54, 64, 68, 110, 137, 139, 148, 153, 153, 184, 238, 248, 250, 284, 336, 355, 443, 523, 532], "ζ = 5/24*": [-44, 24, 33, 43, 49, 60, 96, 97, 115, 120, 126, 150, 155, 179, 201, 254, 257, 266, 285, 334, 337, 481, 485, 540], "ζ = 1/4*": [-38, 29, 36, 41, 55, 66, 100, 108, 113, 114, 128, 152, 157, 176, 225, 257, 259, 281, 287, 327, 329, 454, 506, 545], "ζ = 3/8*": [38, 38, 38, 42, 67, 67, 99, 109, 120, 150, 156, 161, 167, 168, 258, 258, 263, 292, 296, 309, 318, 365, 556, 558], "ζ = 1/2": [37, 38, 44, 45, 45, 46, 117, 120, 156, 157, 170, 170, 172, 172, 257, 258, 258, 270, 271, 317, 327, 333, 560, 576]}, "(0, 0, ζ)": {"ζ = 0": [0, 0, 0, 18, 21, 47, 53, 54, 63, 140, 148, 148, 152, 153, 190, 217, 235, 247, 285, 335, 366, 412, 526, 548], "ζ = 1/8*": [-4, -2, 17, 20, 22, 47, 53, 54, 63, 138, 148, 148, 152, 153, 190, 217, 236, 247, 285, 334, 367, 412, 526, 548], "ζ = 1/4*": [-7, -3, 23, 24, 32, 47, 52, 53, 64, 133, 148, 148, 152, 154, 190, 217, 240, 247, 283, 334, 371, 411, 526, 548], "ζ = 3/8*": [-8, -4, 26, 27, 42, 47, 52, 53, 65, 128, 147, 148, 153, 154, 190, 217, 243, 247, 282, 334, 375, 411, 527, 549], "ζ = 1/2": [-9, -4, 27, 28, 46, 47, 51, 52, 66, 126, 147, 148, 153, 154, 190, 217, 244, 247, 281, 334, 377, 411, 527, 549]}}, "density_of_states": {"bin_width_cm-1": 40, "percent_of_modes": [8, 15, 12, 16, 7, 4, 9, 9, 4, 2, 2, 2, 3, 4, 1], "percent_imaginary": 0.5}, "mean_frequency_cm-1": null, "zero_point_energy_meV_per_atom": null, "vibrational_entropy_J_per_K_mol_atoms": null, "isochoric_heat_capacity_J_per_K_mol_atoms": null}, "structure": {"origin_choice": 2, "cell": {"a": 3.813, "c": 9.371}, "sites": [["Ag", "2c", 0.25, 0.25, 0.3593], ["Fe", "2c", 0.25, 0.25, 0.9295], ["O", "2a", 0.75, 0.25, 0], ["Se", "2c", 0.25, 0.25, 0.6772]], "relaxed_in": "r²SCAN", "starting_structure": "a calculated one from the Open Quantum Materials Database"}, "ground_state": {"method": "r²SCAN", "program": "our DFT code", "energy_above_hull_meV_per_atom": 63, "magnetic_order": "antiferromagnetic"}, "notes_on_the_results": {"notes": ["There are imaginary modes at 1 of the 6 wavevectors that were calculated. The lowest calculated mode is 9i cm⁻¹ at Z. It has 50% of its kinetic energy on Ag, 33% on Se and 13% on Fe, and moves the atoms mostly perpendicular to c. So in r²SCAN the crystal would distort at 0 K, but that functional can invent such a mode in a magnetic metal. In our test it gave a stable ferromagnet (hcp Co) a mode of about 250i cm⁻¹ in two codes, where PBEsol has a real one at 266 cm⁻¹. The interpolation between the waves goes down to 44i cm⁻¹, which may be its own error.", "The sums over the modes don't count as values, since they need every mode to be real. With every imaginary mode, which is 0.5% of all, taken as a real one of the same size, the sums over the zone give a mean frequency of 200 cm⁻¹, a zero-point energy of 37.2 meV per atom, and at 298 K an entropy of 34.7 and a heat capacity of 22.5 J/(K·mol of atoms).", "It's calculated as a metal, without LO–TO splitting, so if the real crystal has a gap, the top of each band of modes may be too low.", "The forces are those of its calculated antiferromagnetic order at 0 K.", "The dispersion's lines are in the reciprocal axes of the conventional cell, and run from Γ up to the wave that doubles the primitive cell. A point with * is interpolated, which is least sure for the lowest branches, and can make a real mode imaginary. On a superlattice under 10 Å across, a low mode with * can be off by half or more, as one was in our test of HfVGe. A mode with * that lies below the lowest calculated one may be the interpolation's own error. The moments make some equivalent directions unlike. Each line is only one of those, and its indices don't say which. Here the interpolation may well make the lowest modes too soft.", "The remaining notes are on the crystal's structure and ground state.", "The crystal's relaxation began in space group Aem2 with 8 atoms in the primitive cell, and ended within 0.03 Å of the higher symmetry of space group P4/nmm.", "Without a U, the gap in r²SCAN of a compound with moments on an open d shell can be several times too narrow."]}, "run_times": {"this_property": ["Our DFT code, r²SCAN single point, 38 runs (spin-polarised): from 32 s (16 atoms, 384 k-points) to 7.6 min (32 atoms, 384 k-points) on 16 vCPUs, summing to 86 min.", "phonopy, phonon spectrum and thermal properties from given force constants (8 atoms): 2 s on 4 vCPUs (AMD EPYC).", "phonopy, phonon density of states from given force constants (8 atoms): 1 s on 4 vCPUs (AMD EPYC).", "phonopy, phonon dispersion from given force constants (8 atoms): 1 s on 4 vCPUs (AMD EPYC).", "Together these used 23 vCPU-hours."]}}